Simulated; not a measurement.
{"formula": "AuGaS2", "space_group": "Cc", "property": "point defect", "of": {"defect": "Ga vacancy"}, "method": {"name": "r²SCAN supercell at one k-point, searched from several starting structures in PBEsol, corrected for its size, and set against HSE06's band edges", "program": "VASP 6.6.1, with our DFT code for the band edges and the permittivity, and pydefect 0.10.1 for the correction"}, "notes": ["Charges from +3 to −3 were calculated, in a supercell of 48 atoms whose images lie 10.6 Å apart. There, at one mean-value k-point, away from Γ, VASP relaxed 54 defect structures with PBEsol, and then, with r²SCAN, the best at each charge that the defect held. A relaxation stops, often at its first step in the second functional, once it is predicted to gain under 4 meV more in the first or 8 meV in the second, and that gain is counted. One that runs out of steps may have up to 50 meV left. The size correction (after Kumagai and Oba) uses a static permittivity of 8.5 to 10.8 by axis.", "The band edges are HSE06's, by our DFT code, 2.1 eV apart. Aligned by the mean electrostatic potential, HSE06's valence-band top lies 0.33 eV below r²SCAN's, and its conduction-band bottom 0.09 eV above r²SCAN's, whose gap is 1.72 eV with the supercell's settings. These values leave out spin–orbit coupling, which narrows the ground state's gap by 0.15 eV. Unless it is said below, a deep level stays put while those edges move, so its depth changes by that edge's shift.", "Only the nearest neighbours are listed, so longer bonds may be left out.", "The remaining notes are on the crystal's structure and ground state.", "The gap in r²SCAN is typically 20 to 30% too narrow, by our tests.", "With spin–orbit coupling a gap in r²SCAN is usually too narrow, so it needn't be nearer the real one than the gap without."], "caution": "Some of these results are doubtful; see the notes after them.", "structure": {"cell": {"a": 8.648, "b": 8.611, "c": 6.265, "beta": 131.18}, "sites": [["Au", "4a", 0, 0.0125, 0], ["Ga", "4a", 0.0865, 0.3797, 0.4597], ["S", "4a", 0.1691, 0.38, 0.1793], ["S", "4a", 0.2568, 0.1706, 0.7707]], "relaxed_in": "r²SCAN", "starting_structure": "a calculated one from the Alexandria database"}, "values": {"stable_charges": null, "transition_levels": null, "formation_energy_with_fermi_level_at_valence_band_top_eV": null, "formation_energy_with_fermi_level_in_mid_gap_eV": null}, "ground_state": {"method": "r²SCAN", "program": "our DFT code", "energy_above_hull_meV_per_atom": 34, "magnetic_order": "none"}, "notes_on_the_results": {"notes": ["The defect's levels aren't settled, since at a charge of +1 the whole cell rearranged. Started from the same rearrangement, the perfect supercell gains nothing that matters in PBEsol, so the rearrangement is the defect's own, and reaches too far for this cell.", "The study goes on without counting those runs of the defect, so none of the numbers below is settled. As the Fermi level rises through the gap, the defect's charge goes from 0 to −1, then −2, then −3. (0/−1) is shallow: no deeper state of its hole was found, and a hydrogen-like model with a calculated band mass of 0.45 free-electron masses binds it by roughly 0.071 eV. (−1/−2) isn't settled: it comes out 0.62 eV above the valence-band top and 1.53 eV below the conduction-band bottom, but would move towards the trapped hole's level by as much as that one is too deep. The crossing (−1/−3) doesn't depend on that, and lies 0.93 eV above the valence-band top. (−2/−3) lies 1.24 eV above the valence-band top and 0.90 eV below the conduction-band bottom: its hole traps itself on a single S (one with 1 Au and 1 Ga neighbours). That comes from the closed shell's own orbital, counted from the band edge, which avoids the self-interaction that spreads such a carrier. This level moves with that edge, so HSE06's shift is no part of its depth. In our tests a carrier that spreads this far over its neighbours came out 0.2 to 0.3 eV too deep in a cell of the usual size.", "At a charge of −3, its 4 nearest S (at first 2.29 to 2.33 Å away) move by up to 0.3 Å outwards and 0.1 Å inwards. At a charge of −1, one S atom nearby moves 1.0 Å, and then has 1 S at 2.10 Å and 1 Au at 2.30 Å, while one other S atom moves 0.8 Å towards the site. At a charge of −2 the defect has the trapped hole. 45% of its orbital is on one S, with 13% on one Au and 16% in all on two more S nearby. The first S's bond to Ga, of 2.19 Å, lengthens by 0.09 Å, and its bond to Au, of 2.31 Å, shortens by 0.02 Å. Farther out, one S at 3.70 Å moves most, by 0.25 Å inwards.", "Formation energy, not settled: 1.33 eV with the Fermi level in mid-gap (2.79 eV at the valence-band top and −1.71 eV at the conduction-band bottom), under the conditions of growth that favour the defect most, with a chemical potential, counted from the element at 0 K, of −1.78 eV for Ga, in equilibrium with solid Au₂S from the Materials Project, solid Ga₂S₃ from the Materials Project and solid AuS from our own calculations. Under the conditions that favour it least, it costs 0.25 eV more. Where the energy is below zero, the defect would form until it had moved the Fermi level. These energies put the crystal 34 meV per atom above its competing phases of other formulas, so it is taken as level with them, which narrows the chemical potentials' range or fixes them.", "At a charge of −2 the defect can capture an electron from the conduction-band bottom, which frees 0.90 eV. Its luminescence isn't settled, since its levels aren't, so these numbers are only for information. The atoms then move, by 2.7 amu^½ Å in mass-weighted distance, and give 0.22 eV to phonons, so the emission peaks at 0.68 eV. Of that relaxation, 0.08 eV is the correction for the cell's size, mostly for the ions' polarisation beyond it. The motion and its forces are only those within the cell. By the forces that set off that motion, the phonons' mean energy is 31 meV, and so the Huang–Rhys factor is 7.1. That makes the band 0.20 eV wide at half its height in the cold, and 0.27 eV at 300 K. The two states' parabolas cross 0.51 eV up, which is the classical barrier to capture without light. Any error in HSE06's gap passes into these energies.", "At a charge of +3 and +1 at least one starting structure didn't settle, or rearranged the whole cell, and is left out. At a charge of −1 or above, the vacancy's holes can bond the anions around it in many ways. So further starting structures brought those anions together, or moved one towards the empty site. The most promising new structures, if any, were also relaxed in r²SCAN, and count where it finds them clearly lower. A still lower one isn't ruled out.", "These further numbers aren't settled. Another state at a charge of +1 isn't counted, since the whole cell rearranged. If it is counted, then by r²SCAN's own states, at +3, +2, +1, 0, −1, −2 and −3, without the trapped one, (+1/−1) lies 0.30 eV above the valence-band top.", "The remaining notes are on the crystal's structure and ground state.", "Learned potentials relaxed some other structures of this formula and put them higher, and DFT didn't calculate them, so one may still be lower."], "on_the_method": {"known_error": "This sort of defect wasn't checked systematically, but donors' levels deeper than 0.1 eV were 0.4 eV from measured ones on average, and anion vacancies' 0.6 eV; formation energies were 0.5 eV off for Schottky and Frenkel pairs, nearly all in halides, and a like calculation of neutral oxygen vacancies was 0.8 eV off."}}, "run_times": {"this_property": ["Our DFT code, r²SCAN single point (8 atoms, 60 k-points): 22 s on 4 vCPUs (Intel Xeon).", "Our DFT code, HSE06 single point with band energies (8 atoms, 60 k-points, bands at 4 k-points): 75 s on 16 vCPUs (Intel Xeon).", "Our DFT code, r²SCAN single point with band energies (8 atoms, 5×5×5 k-mesh, bands at 4 k-points): 6 s on 4 vCPUs (AMD EPYC).", "Our DFT code, r²SCAN DFPT Γ-point phonons, permittivity and Born charges with their ground state (8 atoms, 100 k-points, further k-points of its own for the field's response): 90 s on 16 vCPUs (Intel Xeon).", "pydefect, finite-size charge corrections, 67 runs: 2 to 4 s each on 4 vCPUs, summing to 2.5 min.", "Its runs, timed or not, include those on the perfect crystal, and any on an element, but not those behind its hull of competing phases."]}}